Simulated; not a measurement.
{"formula": "MgFe6Ge4", "space_group": "R-3m", "property": "plasma frequency and Fermi velocity", "method": {"name": "r²SCAN", "program": "The DFT code and BoltzTraP2 26.3.1", "known_error": "In our tests on 28 metals, its plasma frequencies missed the measured ones by 13% in the median and were mostly too high, most of all in the magnets Fe and FeSn, at 1.7 and 2.6 times the measured."}, "notes": ["BoltzTraP2 interpolated the bands from 595 irreducible k-points. The sums over the Fermi surface are at 300 K, without spin–orbit coupling. The plasma frequency is Drude's, unscreened. All electrons are taken to have one mean free path λ, which isn't calculated. Correlations that make electrons heavier are left out.", "These are the figures of the magnetic order that is given, and can change much with that order.", "The remaining notes are on the crystal's structure and ground state.", "r²SCAN puts the magnetic metals Cr, Fe and Co too low in energy beside many of their compounds, so one that has been made can seem unstable, most of all where that element is among its competing phases.", "r²SCAN can give a metal moments that are too large, or that the real one lacks, and can choose the wrong order."], "values": {"plasma_frequency_eV": 1.93, "rms_fermi_velocity_1e5_m_per_s": 2.38, "resistivity_times_mean_free_path_1e-16_ohm_m2": 37.1, "lowest_plasma_frequency_eV": 1.11, "highest_plasma_frequency_eV": 2.23, "resistivity_times_mean_free_path_along_best_axis_1e-16_ohm_m2": 30.1, "resistivity_times_mean_free_path_along_worst_axis_1e-16_ohm_m2": 70.1}, "structure": {"cell": {"a": 5.091, "c": 19.932}, "sites": [["Mg", "3a", 0, 0, 0], ["Fe", "18h", 0.1625, 0.8375, 0.4361], ["Ge", "6c", 0, 0, 0.1306], ["Ge", "6c", 0, 0, 0.333]], "relaxed_in": "r²SCAN", "starting_structure": "a calculated one from the Open Quantum Materials Database"}, "ground_state": {"method": "r²SCAN", "program": "dft", "energy_above_hull_meV_per_atom": 50, "magnetic_order": "antiferromagnetic"}, "notes_on_the_results": {"notes": ["The plasma frequency is 2.23 eV in the ab plane and 1.11 along c, with a root mean square of 1.93. On their own k-mesh, these sums have 0.34 states per eV and atom at the Fermi level.", "The resistivity times λ is 30.1 × 10⁻¹⁶ Ω m² in the ab plane and 70.1 along c, with a harmonic mean of 37.1."]}, "run_times": {"this_property": ["r²SCAN single point with band energies, 8 runs (22 atoms, 392 k-points, spin-polarised): from 30 s (bands at 42 k-points) to 2.3 min (bands at 320 k-points) on 16 vCPUs (AMD EPYC), summing to 12 min.", "BoltzTraP2, band interpolation and Boltzmann transport, 4 runs (22 atoms): from 4 s (16 bands, 42 irreducible k-points) to 5 s (18 bands, 595 irreducible k-points) on 4 vCPUs (AMD EPYC), summing to 17 s.", "Together these used 3.2 vCPU-hours."]}}